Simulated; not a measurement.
{"formula": "BaC2O4", "space_group": "P-1", "property": "refractive index and optical absorption", "method": {"name": "r²SCAN by independent particles, moved to HSE06's gap, without excitons, local fields, phonons or spin–orbit coupling", "program": "dft", "known_error": "In our tests on 54 crystals with direct gaps over 1.2 eV, it missed the refractive index measured below the gap by 3% on average, while Abbe numbers were about a quarter too high, and absorption near the edge was often only half the measured."}, "notes": ["Local fields, which are strong in a molecule or a molecular ion, would lower the index most along its bonds, and can halve the birefringence, though they hardly changed a carbonate's.", "Coordinates of k are in the reciprocal axes of the conventional cell.", "The remaining notes are on the crystal's structure and ground state.", "The gap in r²SCAN is typically 20 to 30% too narrow, by our tests."], "values": {"refractive_index_at_long_wavelengths": 1.68, "electronic_permittivity": 2.82, "refractive_index_at_589_nm": 1.7, "refractive_index_at_589_nm_by_polarisation": {"at 43° from a": 1.55, "at 48° from a": 1.69, "at 35° from b": 1.85}, "birefringence_at_long_wavelengths": 0.283, "birefringence_at_589_nm": 0.301, "abbe_number": 51, "onset_of_direct_absorption_at_1_per_μm_eV": 5.23, "onset_above_band_gap_eV": 0.31, "onset_of_direct_absorption_at_10_per_μm_eV": 6.23, "direct_absorption_at_589_nm_per_μm": 0, "efficiency_of_an_ideal_solar_cell_0.5_μm_thick_by_direct_absorption_percent": 0.0}, "structure": {"cell": {"a": 4.4, "b": 5.183, "c": 8.487, "alpha": 98.11, "beta": 92.24, "gamma": 93.36}, "sites": [["Ba", "2i", 0.1925, 0.9736, 0.2664], ["C", "2i", 0.3689, 0.4917, 0.56], ["C", "2i", 0.374, 0.3994, 0.021], ["O", "2i", 0.2312, 0.4611, 0.1443], ["O", "2i", 0.269, 0.2649, 0.5764], ["O", "2i", 0.2842, 0.7031, 0.6283], ["O", "2i", 0.3329, 0.1857, 0.9299]], "relaxed_in": "r²SCAN", "starting_structure": "a calculated one from the Open Quantum Materials Database"}, "ground_state": {"method": "r²SCAN", "program": "dft", "energy_above_hull_meV_per_atom": 77, "magnetic_order": "none"}, "notes_on_the_results": {"notes": ["Every transition is moved up by 1.33 eV, which makes the least direct gap 5.05 eV, as in HSE06. The band gap in HSE06 is 4.93 eV, and without phonons nothing is absorbed between the two.", "The transition across r²SCAN's least direct gap, at the zone-boundary point k = (0.5, 0, 0), is weak: its Kane energy 2|p|²/m is 0.02 eV, as a mean over polarisations. The first transition at that point whose mean Kane energy is 1 eV or more lies 2.11 eV higher.", "Some polarisation reaches 1 per μm at 5.10 eV, and at 5.44 eV all of them do, a spread of 0.35 eV. The first polarisation lies at 30° from a and the last at 46° from a, 21° apart.", "Up to 12 eV, the mean ε₂, smoothed by 0.1 eV, has peaks of 2.5 at 7.2 eV and 3.8 at 9.7 eV.", "The onsets share the error of HSE06's gap. In our tests on crystals other than halides to which it gave 4 to 6 eV, HSE06 missed 14 measured band gaps by 0.4 eV on average, nearly always too narrow, and 28 edges of absorption by as much, either way.", "The remaining notes are on the crystal's structure and ground state.", "The crystal's relaxation began in space group P-1 with 28 atoms in the primitive cell, and ended within 0.03 Å of a smaller cell in that group."]}, "run_times": {"this_property": ["HSE06 single point with band energies (14 atoms, 32 k-points, bands at 7 k-points): 12 s on 16 vCPUs (AMD EPYC).", "r²SCAN single point with independent-particle optics (14 atoms, 100 k-points, 50-point k-mesh for the optics, 94 bands, k·p interpolation between the k-points): 46 s on 4 vCPUs (AMD EPYC).", "r²SCAN single point with independent-particle optics (14 atoms, 100 k-points, 1 k-point for the optics, 35 empty bands): 23 s on 4 vCPUs (AMD EPYC).", "Together these used 7.8 vCPU-minutes."]}}